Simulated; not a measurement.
{"formula": "MgCdTe2", "space_group": "Cm", "property": "point defect", "of": {"defect": "Mg vacancy", "site": ["Mg", "2a", 0.2507, 0, 0.7508]}, "method": {"name": "HSE06 supercell at one k-point, with the atoms held where r²SCAN+rVV10 left them after a search in PBEsol, and corrected for its size", "program": "VASP 6.6.1, with our DFT code for the band gap and the permittivities, and pydefect 0.10.1 for the correction", "known_error": "This sort of defect wasn't checked systematically, but donors' levels deeper than 0.1 eV were 0.3 eV from measured ones on average, and anion vacancies' 0.5 eV; it binds localised holes less deeply than our study in r²SCAN, by up to 2 eV in the widest gaps."}, "notes": ["Charges from +4 to −2 were calculated, in a supercell of 48 atoms whose images lie 12.1 Å apart. There, at one mean-value k-point, away from Γ, VASP relaxed 39 defect structures with PBEsol, and then, with r²SCAN+rVV10, the best at each charge that the defect held. A relaxation stops, often at its first step in the second functional, once it is predicted to gain under 4 meV more in the first or 8 meV in the second, and that gain is counted. One that runs out of steps may have up to 50 meV left. The size correction (after Kumagai and Oba) uses a static permittivity of 8.6 to 8.7 by axis. Of two sites it is on the one that is lowest at a charge of −2, by 0.00 eV in PBEsol. Its other charges were started only there, and on another site its levels may differ.", "At a charge of 0 or above, the vacancy's holes can bond the anions around it in many ways. So further starting structures brought those anions together, or moved one towards the empty site. The most promising new structures, if any, were also relaxed in r²SCAN+rVV10, and count where it finds them clearly lower. A still lower one isn't ruled out.", "The remaining notes are on the crystal's structure and ground state.", "The gap in r²SCAN+rVV10 is typically 20 to 30% too narrow, by our tests.", "With spin–orbit coupling a gap in r²SCAN+rVV10 is usually too narrow, so it needn't be nearer the real one than the gap without."], "caution": "Some of these results are doubtful; see the notes after them.", "structure": {"cell": {"a": 15.197, "b": 4.586, "c": 7.92, "beta": 100.07}, "sites": [["Mg", "2a", 0, 0, 0], ["Mg", "2a", 0.2507, 0, 0.7508], ["Cd", "2a", 0.5011, 0, 0.5003], ["Cd", "2a", 0.7504, 0, 0.2471], ["Te", "2a", 0.065, 0, 0.6922], ["Te", "2a", 0.3123, 0, 0.4398], ["Te", "2a", 0.5613, 0, 0.1826], ["Te", "2a", 0.814, 0, 0.9322]], "relaxed_in": "r²SCAN+rVV10", "starting_structure": "a calculated one from the Alexandria database"}, "values": {"host_band_gap_eV": 2.39, "stable_charges": [2, 0, -1, -2], "further_charges_may_be_stable": true, "transition_levels": [{"charges": "+2/0", "above_valence_band_eV": 0.5, "below_conduction_band_eV": 1.88}, {"charges": "0/-1", "above_valence_band_eV": 0.82, "below_conduction_band_eV": 1.57}, {"charges": "-1/-2", "above_valence_band_eV": 0.84, "below_conduction_band_eV": 1.54}]}, "ground_state": {"method": "r²SCAN+rVV10", "program": "our DFT code", "energy_above_hull_meV_per_atom": 2, "magnetic_order": "none"}, "notes_on_the_results": {"notes": ["VASP then ran HSE06 on five of the defect's structures and on the perfect cell, with the atoms held. Those are the states that were stable in r²SCAN or might become so, and the hybrid hasn't tested any other charge. The valence-band top is the perfect cell's highest level, moved by r²SCAN's step from its k-point to the true top, and the gap of 2.4 eV is HSE06's by our DFT code. These values leave out spin–orbit coupling, which narrows the ground state's gap by 0.25 eV.", "As the Fermi level rises through the gap, the defect's charge goes from +2 to 0, then −1, then −2. (+2/0) lies 0.50 eV above the valence-band top and 1.88 eV below the conduction-band bottom. It takes more than one electron at once, and there the charge +1 lies at most 0.50 eV higher (which is what a free hole adds to the charge of 0), so the size of any negative U isn't known. (0/−1) lies 0.82 eV above the valence-band top and 1.57 eV below the conduction-band bottom. (−1/−2) lies 0.84 eV above the valence-band top and 1.54 eV below the conduction-band bottom.", "Counting from the valence-band top, the study from r²SCAN+rVV10's energies, in the same gap, has (+2/−1) unsettled at 0.37 eV; (−1/−2) at 1.06 eV. That study's energy at a charge of −1 isn't plain r²SCAN's, whose self-interaction tends to spread a carrier. The trapped hole's energy is taken from its orbital, as calculated in the same structure without that carrier.", "At a charge of −2, its 4 nearest Te (at first 2.78 Å away) move about 0.2 Å inwards. At a charge of −1, with one unpaired electron and 53% of the atoms' spin on two Te, its 4 nearest Te (at first 2.78 Å away) move about 0.25 Å inwards. At a charge of 0, its 4 nearest Te (at first 2.78 Å away) move by 0.2 to 0.7 Å inwards, and two Te have formed a bond of 2.85 Å. At a charge of +2, one Te atom nearby moves 3.4 Å, into the empty site, and then has 3 Te at 2.94 to 2.97 Å.", "At a charge of −1 a carrier has a wide orbital, which in so small a cell gains up to 0.08 eV too much by exchange with itself, so it may be bound that much less. With self-interaction taken out, the study in r²SCAN traps a hole 1.06 eV from the valence-band top, at a charge of −1. Methods can differ by half an eV or more on such a carrier, even on one structure.", "At a charge of +2 it has in effect become Te on Mg's site beside a vacancy of Te. No barrier to that change was calculated, so a plain vacancy may persist, with other levels. Only the nearest neighbours are listed, so longer bonds may be left out.", "The charge −1 is stable by only 0.01 eV, which is within this method's error, so it may not be stable at all."]}, "run_times": {"this_property": ["Our DFT code, r²SCAN single point, 2 runs (8 atoms): 9 s (36 k-points) and 25 s (128 k-points) on 4 vCPUs.", "Our DFT code, r²SCAN single point with band energies (8 atoms, 36 k-points, bands at 100 k-points): 13 s on 16 vCPUs (AMD EPYC).", "Our DFT code, r²SCAN single point with band energies, 4 runs (8 atoms): from 8 s (36 k-points, bands at 10 k-points) to 24 s (80 k-points, bands at 4 k-points) on 4 vCPUs (AMD EPYC), summing to 51 s.", "Our DFT code, HSE06 single point with band energies (8 atoms, 36 k-points, bands at 1 k-point): 64 s on 16 vCPUs (AMD EPYC).", "Our DFT code, r²SCAN DFPT Γ-point phonons, permittivity and Born charges with their ground state (8 atoms, 72 k-points, further k-points of its own for the field's response): 1.8 min on 16 vCPUs (AMD EPYC).", "pydefect, finite-size charge corrections, 44 runs: 2 to 4 s each on 4 vCPUs (AMD EPYC), summing to 1.9 min.", "Its runs, timed or not, include those on the perfect crystal, and the semilocal search for the defect's structures."]}}